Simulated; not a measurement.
{"formula": "CsNaAl2Br8", "space_group": "R-3", "property": "refractive index and optical absorption", "method": {"name": "r²SCAN+rVV10 by independent particles, moved to HSE06's gap, without excitons, local fields, phonons or spin–orbit coupling", "program": "dft", "known_error": "In our tests on 54 crystals with direct gaps over 1.2 eV, it missed the refractive index measured below the gap by 3% on average, while Abbe numbers were about a quarter too high, and absorption near the edge was often only half the measured."}, "notes": ["The onsets rest on HSE06's gap, which is too narrow in such halides, and leave out excitons, which lower a real edge and so take back part of that error. In our tests on five, that gap lay from 1.5 eV under the measured edge of absorption to 0.3 above it.", "The remaining notes are on the crystal's structure and ground state.", "The gap of a halide in r²SCAN+rVV10 is typically 25 to 35% too narrow, by our tests."], "caution": "Some of these results are doubtful; see the notes after them.", "values": {"refractive_index_at_long_wavelengths": 1.75, "electronic_permittivity": 3.05, "refractive_index_at_589_nm": 1.78, "refractive_index_at_589_nm_by_polarisation": {"across c": 1.78, "along c": 1.77}, "birefringence_at_long_wavelengths": 0.006, "birefringence_at_589_nm": 0.007, "abbe_number": 38, "onset_of_direct_absorption_at_1_per_μm_eV": 5.8, "onset_above_band_gap_eV": 0.14, "onset_of_direct_absorption_at_10_per_μm_eV": 6.49, "direct_absorption_at_589_nm_per_μm": 0, "efficiency_of_an_ideal_solar_cell_0.5_μm_thick_by_direct_absorption_percent": 0.0}, "structure": {"cell": {"a": 6.786, "c": 29.089}, "sites": [["Cs", "3a", 0, 0, 0], ["Na", "3b", 0, 0, 0.5], ["Al", "6c", 0, 0, 0.251], ["Br", "6c", 0, 0, 0.3303], ["Br", "18f", 0.0005, 0.3535, 0.4408]], "relaxed_in": "r²SCAN+rVV10", "starting_structure": "a calculated one from the Alexandria database"}, "ground_state": {"method": "r²SCAN+rVV10", "program": "dft", "energy_above_hull_meV_per_atom": 0, "magnetic_order": "none"}, "notes_on_the_results": {"notes": ["Every transition is moved up by 0.59 eV, which makes the least direct gap 5.67 eV, as in HSE06. That is also its band gap, to within 0.02 eV.", "The transition across r²SCAN+rVV10's least direct gap, at Γ, is allowed: its Kane energy 2|p|²/m is 1.97 eV, as a mean over polarisations (2.9 across c and 0.00 along c). That is summed over the 2 transitions within about 0.03 eV of the lowest.", "Some polarisation reaches 1 per μm at 5.73 eV, and at 5.83 eV all of them do, a spread of 0.10 eV. By axis, it is first reached at 5.73 eV across c and 5.83 eV along c.", "Up to 13 eV, the mean ε₂, smoothed by 0.1 eV, has peaks of 4.5 at 8.0 eV and 5.9 at 9.0 eV.", "Spin–orbit coupling, which is left out, narrows the least direct gap by 0.14 eV, and may move the onsets by as much."]}, "run_times": {"this_property": ["HSE06 single point with band energies (12 atoms, 16 k-points, bands at 4 k-points): 16 s on 16 vCPUs (Intel Xeon).", "r²SCAN+rVV10 single point with independent-particle optics (12 atoms, 49 k-points, 107 bands, k·p interpolation between the k-points): 47 s on 4 vCPUs (Intel Xeon).", "r²SCAN+rVV10 single point with independent-particle optics (12 atoms, 49 k-points, 1 k-point for the optics, 37 empty bands): 39 s on 4 vCPUs (Intel Xeon).", "Together these used 10 vCPU-minutes."]}}